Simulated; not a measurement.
{"formula": "VZn2Al8", "space_group": "C2/m", "property": "magnetic ground state among collinear orders", "method": {"name": "r²SCAN", "program": "dft", "known_error": "On metals of V to Ni other than oxides and halides in our tests, it told rightly whether a magnet has a net moment or is an antiferromagnet in 82 of 96, made strong magnets' net moments 14% too large on average, and gave moments to 13 of 22 that have no magnetic order. Its competing phases and elements may have used any of our builds. Put on one zero, their energies agreed within 0.13 meV per atom in nine of ten, but about one magnetic run in fifty ended in another state."}, "notes": ["The moments are spins alone, and a site's is that within a sphere whose radius is about 0.4 of its atom's shortest bond.", "Plain r²SCAN's moments in the antiferromagnetic metals that we tested were about right where the measured ones are large, but 1 to 2 μB too high where those are about 2 μB or less. Plain r²SCAN also gives moments, small or large, to many metals that have no magnetic order."], "caution": "Some of these results are doubtful; see the notes after them.", "values": {"magnetic_order": "antiferromagnetic", "kind_of_order_is_decided_in_this_method": true, "net_moment_μB_per_formula_unit": 0.0, "site_moments_μB": {"V": [1.51, -1.51]}, "list_of_orders": [{"order": "the ground state's order (spins opposed in all of the V–V pairs at 3.81 Å, none at 6.43 Å and half at 7.33 Å)", "energy_meV_per_magnetic_atom": -53}, {"order": "spins opposed in none of the V–V pairs at 3.81 Å, none at 6.43 Å and all at 7.33 Å (1.1 μB on V)", "energy_meV_per_magnetic_atom": -3.7}, {"order": "parallel spins (1.0 μB on V)", "energy_meV_per_magnetic_atom": 0}, {"order": "spins opposed in all of the V–V pairs at 3.81 Å, all at 6.43 Å and half at 7.33 Å", "energy_meV_per_magnetic_atom": 0.2}]}, "structure": {"cell": {"a": 14.197, "b": 3.84, "c": 6.393, "beta": 103.45}, "sites": [["V", "2a", 0, 0, 0], ["Zn", "4i", 0.28, 0, 0.3839], ["Al", "4i", 0.0918, 0, 0.4337], ["Al", "4i", 0.1804, 0, 0.9001], ["Al", "4i", 0.3637, 0, 0.8318], ["Al", "4i", 0.4559, 0, 0.2748]], "relaxed_in": "r²SCAN", "starting_structure": "a calculated one from the Alexandria database"}, "ground_state": {"method": "r²SCAN", "program": "dft", "energy_above_hull_meV_per_atom": 62}, "notes_on_the_results": {"notes": ["By their coarse meshes of k-points, the list's energies can be several meV off.", "Spins are opposed in all of the V–V pairs at 3.84 Å. The spins form alternating (110) layers, 3.7 Å apart.", "This is the lowest state found from eight collinear starts. The list's distances and energies, per V, are from rougher runs with fewer k-points, on the structure relaxed from parallel spins. With the two compared states relaxed and with the full k-points, this state lies 65 meV per V below parallel spins. The list leaves out further states, from +28 up."]}}